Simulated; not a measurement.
{"formula": "AgZn14Al", "space_group": "Amm2", "property": "plasma frequency and Fermi velocity", "method": {"name": "r²SCAN", "program": "The DFT code and BoltzTraP2 26.3.1", "known_error": "In our tests on 28 metals, its plasma frequencies missed the measured ones by 13% in the median and were mostly too high, most of all in the magnets Fe and FeSn, at 1.7 and 2.6 times the measured."}, "notes": ["BoltzTraP2 interpolated the bands from 2778 irreducible k-points. The sums over the Fermi surface are at 300 K, without spin–orbit coupling. The plasma frequency is Drude's, unscreened. All electrons are taken to have one mean free path λ, which isn't calculated. Correlations that make electrons heavier are left out."], "values": {"plasma_frequency_eV": 7.79, "rms_fermi_velocity_1e5_m_per_s": 13.3, "resistivity_times_mean_free_path_1e-16_ohm_m2": 11.3, "lowest_plasma_frequency_eV": 6.94, "highest_plasma_frequency_eV": 9.17, "resistivity_times_mean_free_path_along_best_axis_1e-16_ohm_m2": 8.91, "resistivity_times_mean_free_path_along_worst_axis_1e-16_ohm_m2": 13.3}, "structure": {"cell": {"a": 9.877, "b": 5.252, "c": 9.122}, "sites": [["Ag", "2a", 0, 0, 0], ["Zn", "2b", 0.5, 0, 0.1663], ["Zn", "2b", 0.5, 0, 0.6663], ["Zn", "4c", 0.2557, 0, 0.8328], ["Zn", "4c", 0.2555, 0, 0.3331], ["Zn", "4d", 0, 0.2503, 0.2499], ["Zn", "4e", 0.5, 0.2501, 0.4167], ["Zn", "8f", 0.2535, 0.2494, 0.5833], ["Al", "2a", 0, 0, 0.4997]], "relaxed_in": "r²SCAN", "starting_structure": "a calculated one from the Alexandria database"}, "ground_state": {"method": "r²SCAN", "program": "dft", "energy_above_hull_meV_per_atom": 28, "magnetic_order": "none"}, "notes_on_the_results": {"notes": ["The plasma frequency is 9.17 eV along a, 7.08 along c and 6.94 along b, with a root mean square of 7.79. On their own k-mesh, these sums have 0.19 states per eV and atom at the Fermi level.", "The resistivity times λ is 8.91 × 10⁻¹⁶ Ω m² along a, 12.9 along c and 13.3 along b, with a harmonic mean of 11.3."]}, "run_times": {"this_property": ["r²SCAN single point with band energies, 10 runs (16 atoms, 240 k-points): from 19 s (bands at 72 k-points) to 1.9 min (bands at 1,389 k-points) on 16 vCPUs (AMD EPYC), summing to 10 min.", "BoltzTraP2, band interpolation and Boltzmann transport, 5 runs (16 atoms, 10 bands): from 16 s (392 irreducible k-points) to 63 s (2,778 irreducible k-points) on 4 vCPUs (AMD EPYC), summing to 2.2 min.", "Together these used 2.9 vCPU-hours."]}}